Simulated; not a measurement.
{"formula": "Ti2Cr4Al3C3", "space_group": "C2/c", "property": "orbital make-up of the electronic states", "method": {"name": "r²SCAN, with Löwdin's projections of the states", "program": "our DFT code", "known_error": "In our tests on 61 crystals, our DFT code and VASP agreed within 0.05 eV on a centre and 1 point on a share nine times in ten, but another choice of orbitals often changes a share by 10 to 60% of itself, and typically moves a centre by 0.1 eV, or by 0.3 for an early metal's d and 0.7 for a metal's p."}, "notes": ["Our DFT code projects the states on free atoms' orbitals, made orthogonal by Löwdin's method, and our own script averages over energy, so counts and shares are approximate.", "A shell's centre is the mean energy of the middle 80% of its filled states, over all its element's atoms, and its marks are the means around their 10% and 90% points. Its count includes its share of the bonds, so a formally empty shell has one too.", "Energies are from the Fermi level, and states are counted down to −17 eV. A shell may have gaps between its marks, so its centre is a mean and needn't be a level. Weight in a distant band can pull a mark far out, and the centre too.", "Densities of states are of both spins, and are converged to about 5%, except beside narrow peaks and in dips. Those at the Fermi level are averaged over about 0.1 eV, so beside a steep edge they take in its tail.", "The rest of the states lies in shells that aren't named, such as most elements' outer s, or in no orbital, as between the atoms. Most metals' empty p shells aren't projected on, so their neighbours' counts and shares take in part of that weight.", "The remaining notes are on the crystal's structure and ground state.", "r²SCAN puts the magnetic metals Cr, Fe and Co too low in energy beside many of their compounds, so one that has been made can seem unstable, most of all where that element is among its competing phases.", "r²SCAN can give a metal moments that are too large, or that the real one lacks, and can choose the wrong order."], "values": {"filled_shells": {"Ti 3d": {"electrons_per_atom": 2.8, "centre_eV": -2.66, "lower_mark_eV": -6.9, "upper_mark_eV": -0.6}, "Cr 3d": {"electrons_per_atom": 5.1, "centre_eV": -2.6, "lower_mark_eV": -6.2, "upper_mark_eV": -0.6}, "Al 3p": {"electrons_per_atom": 2.3, "centre_eV": -3.48, "lower_mark_eV": -7.4, "upper_mark_eV": -1.2}, "C 2p": {"electrons_per_atom": 3.2, "centre_eV": -4.55, "lower_mark_eV": -6.1, "upper_mark_eV": -2.7}}, "states_at_the_fermi_level_per_eV_per_atom": 0.39, "mean_states_per_eV_per_atom_in_ranges_from_the_fermi_level": {"−1.5 to 0 eV": 0.54, "−0.3 to 0 eV": 0.33, "0 to 0.3 eV": 0.4, "0 to 1.5 eV": 0.63}, "shares_at_the_fermi_level_percent": {"Cr 3d": 63, "Ti 3d": 23, "Al 3p": 7, "C 2p": 3, "the rest": 5}, "states_at_the_fermi_level_per_eV_per_atom_of_its_element": {"Ti 3d": 0.54, "Cr 3d": 0.73, "Al 3p": 0.1, "C 2p": 0.045}}, "structure": {"cell": {"a": 8.795, "b": 5.08, "c": 13.211, "beta": 102.93}, "sites": [["Ti", "8f", 0.05, 0.0823, 0.9037], ["Cr", "8f", 0.1098, 0.414, 0.08], ["Cr", "8f", 0.2245, 0.4173, 0.42], ["Al", "4e", 0, 0.523, 0.25], ["Al", "8f", 0.1967, 0.1126, 0.2502], ["C", "4c", 0.25, 0.25, 0], ["C", "8f", 0.0843, 0.2526, 0.5]], "relaxed_in": "r²SCAN", "starting_structure": "a calculated one from the Open Quantum Materials Database"}, "ground_state": {"method": "r²SCAN", "program": "our DFT code", "energy_above_hull_meV_per_atom": 68, "magnetic_order": "antiferromagnetic"}, "notes_on_the_results": {"notes": ["Within 1.5 eV of the Fermi level the density of states, per eV and atom and averaged over about 0.1 eV, is highest (0.87) at +0.60 eV. Within 1.5 eV of the Fermi level it is lowest (0.27) at −0.30 eV."]}, "run_times": {"this_property": ["Our DFT code, r²SCAN single point with density of states (24 atoms, 8×8×8 k-mesh, 15×15×15 k-mesh for the density of states, spin-polarised): 16 min on 16 vCPUs (AMD EPYC)."]}}